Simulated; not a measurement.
{"formula": "IrF3", "space_group": "R-3c", "property": "point defect", "of": {"defect": "F vacancy"}, "method": {"name": "HSE06 supercell at one k-point, with the atoms held where r²SCAN left them after a search in PBEsol, and corrected for its size", "program": "VASP 6.6.1, with our DFT code for the band gap and the permittivities, and pydefect 0.10.1 for the correction", "known_error": "Seven anion vacancies' levels were 0.5 eV from measured ones on average."}, "notes": ["Charges from +1 to −1 were calculated, in a supercell of 64 atoms whose images lie 9.9 Å apart. There, at one mean-value k-point, away from Γ, VASP relaxed seven defect structures with PBEsol, and then, with r²SCAN, the best at each charge that the defect held. A relaxation stops, often at its first step in the second functional, once it is predicted to gain under 4 meV more in the first or 8 meV in the second, and that gain is counted. One that runs out of steps may have up to 50 meV left. The size correction (after Kumagai and Oba) uses a static permittivity of 5.6 to 6.2 by axis.", "In such a compound of Ir, HSE06's gap may be too wide as well as too narrow, and the levels' depths err with it.", "The remaining notes are on the crystal's structure and ground state.", "In our tests on compounds of Rh, Ir, Pd, Pt or Au with oxygen or a halogen, the gap in r²SCAN was typically 30 to 50% narrower than HSE06's, which may itself be too wide."], "structure": {"cell": {"a": 4.94, "c": 13.723}, "sites": [["Ir", "6b", 0, 0, 0], ["F", "18e", 0.3301, 0, 0.25]], "relaxed_in": "r²SCAN", "starting_structure": "a measured one from the Crystallography Open Database"}, "values": {"host_band_gap_eV": 3.23, "stable_charges": [0, -1], "transition_levels": [{"charges": "0/-1", "above_valence_band_eV": 1.33, "below_conduction_band_eV": 1.9}]}, "ground_state": {"method": "r²SCAN", "program": "our DFT code", "energy_above_hull_meV_per_atom": 0, "magnetic_order": "none"}, "notes_on_the_results": {"notes": ["VASP then ran HSE06 on three of the defect's structures and on the perfect cell, with the atoms held. Those are the states that were stable in r²SCAN or might become so, and the hybrid hasn't tested any other charge. The valence-band top is the perfect cell's highest level, moved by r²SCAN's step from its k-point to the true top, and the gap of 3.2 eV is HSE06's by our DFT code. These values leave out spin–orbit coupling, which narrows the ground state's gap by 0.08 eV.", "As the Fermi level rises through the gap, the defect's charge goes from 0 to −1. (0/−1) lies 1.33 eV above the valence-band top and 1.90 eV below the conduction-band bottom. No positive state was found to be stable in the gap.", "Counting from the valence-band top, the study from r²SCAN's energies, in the same gap, has (0/−1) at 1.62 eV.", "At a charge of 0, with one unpaired electron and 90% of the atoms' spin on two Ir, its 2 nearest Ir (at first 2.01 Å away) move about 0.45 Å inwards. At a charge of −1, its 2 nearest Ir (at first 2.01 Å away) move about 0.4 Å inwards.", "In HSE06 some of the charge is in a band at a charge of +1, so that state is left out."]}, "run_times": {"this_property": ["Our DFT code, r²SCAN single point (8 atoms, 100 k-points): 5 s on 4 vCPUs (AMD EPYC).", "Our DFT code, HSE06 single point with band energies (8 atoms, 100 k-points, bands at 1 k-point): 19 s on 16 vCPUs (AMD EPYC).", "Our DFT code, r²SCAN single point with band energies (8 atoms, 6×6×6 k-mesh, bands at 4 k-points): 7 s on 4 vCPUs (AMD EPYC).", "Our DFT code, r²SCAN DFPT Γ-point phonons, permittivity and Born charges with their ground state (8 atoms, 196 k-points, further k-points of its own for the field's response): 24 s on 16 vCPUs (Intel Xeon).", "pydefect, finite-size charge corrections, 9 runs: 2 to 3 s each on 4 vCPUs, summing to 20 s.", "Its runs, timed or not, include those on the perfect crystal, and the semilocal search for the defect's structures."]}}